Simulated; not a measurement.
{"formula": "Y2RuAu", "space_group": "P4/mmm", "property": "optical response and colour of a metal", "method": {"name": "r²SCAN", "program": "dft", "known_error": "In our tests on 21 metals, its reflectance near 633 nm missed the measured one by 4 percentage points in the median, but by 19 to 28 in copper, TiN and AuAl₂, and in an earlier test by 38 in VN."}, "notes": ["The spectrum is that of independent particles, without local fields or spin–orbit coupling. The free electrons' damping isn't calculated, but taken as 0.1 eV. The transitions between bands are smeared by 0.1 eV, and their lifetimes, which would smooth peaks and dips, are left out.", "A reflectance is a flat surface's at normal incidence, and the colour is that of its mirror reflection in daylight. They and ε are means over polarisations. The film is free-standing and has that mean ε, and the sunlight is AM1.5G. The sphere is far smaller than the wavelength, and a value for a range is a mean over photon energy.", "r²SCAN puts the filled d bands of Au too high, so any transitions from them begin too low, in a true metal by some tenths of an eV.", "The lowest plasmon is taken as the first energy at which ε₁ rises through zero with an ε₂ under 2, or under 5 if that zero is sharp. The strongest peak of energy loss can lie far higher. Over 8 eV ε₁ often grazes zero, so the plasmon can be many eV wide, and another zero could have counted. Its energy hasn't been tested against measurement."], "structure": {"cell": {"a": 3.452, "c": 7.148}, "sites": [["Y", "2g", 0, 0, 0.2324], ["Ru", "1c", 0.5, 0.5, 0], ["Au", "1d", 0.5, 0.5, 0.5]], "relaxed_in": "r²SCAN", "starting_structure": "a calculated one from the Alexandria database"}, "values": {"unscreened_plasma_energy_of_free_electrons_eV": 5.28, "least_unscreened_plasma_energy_over_polarisations_eV": 4.69, "polarisation_of_plasmon_and_onset": "along c", "lowest_plasmon_eV": 11.74, "interband_onset_eV": null, "reflectance_percent": {"450 nm": 45, "550 nm": 54, "633 nm": 54, "650 nm": 55}, "permittivity_at_633_nm": {"ε1": -1.4, "ε2": 14}, "interband_ε2": {"0.5 eV": 8.9, "0.75 eV": 20, "1 eV": 37, "1.25 eV": 30, "1.5 eV": 19, "2 eV": 14, "3 eV": 9.2, "5 eV": 7.4}, "plasmonic_quality_−ε1/ε2_at_633_nm": 0.1, "colour_CIELAB": {"L*": 78, "a*": -3, "b*": 8, "C*": 9}, "sunlight_absorbed_by_an_opaque_piece_percent": 41, "daylight_through_a_10_nm_film_percent": 30, "width_of_hyperbolic_range_eV": 0.0, "absorption_of_a_small_sphere_in_water_um2_per_um3": {"400 to 700 nm": 22, "700 to 1350 nm": 5.5}, "mean_interband_ε2_from_800_to_2500_nm": 25}, "ground_state": {"method": "r²SCAN", "program": "dft", "energy_above_hull_meV_per_atom": 0, "magnetic_order": "none"}, "notes_on_the_results": {"notes": ["The free electrons' plasma energy is 5.28 eV (4.7 across c and 6.3 along c). The plasmon is given for light polarised along c, where the crystal conducts best. That polarisation's ε₁ first rises through zero at 2.78 eV, but with an ε₂ of 5.5 that is too damped to count as a plasmon. The lowest zero that is sharp, or has little loss, is the plasmon at 11.74 eV.", "Up to 8 eV, the mean ε₂ of the transitions between bands has local peaks of 37 at 1.0 eV and 12 at 4.2 eV. For light polarised along c, the ε₂ of the transitions between bands is already over 1 at 0.3 eV, the lowest energy that is looked at, so no onset is given. A clear window, in which it stays under 1 just above the plasmon, is looked for only where the plasmon lies under 5 eV.", "At 633 nm, by axis, ε is 2.1 + 17i across c and −8.4 + 9.3i along c. Depending on the polarisation, it reflects 49% across c and 65% along c, a contrast of 16 points.", "The absorption of a small sphere of it in water has no strong, clear peak between 0.5 and 5 eV, but rises to 68 μm² per μm³ by 5 eV. The sphere's plasmon needs ε₁ near −3.5 and a small ε₂.", "From 2.79 eV to 3.28 eV, ε₁ is negative for one polarisation and positive for another, and that is the widest of several such stretches. But to count as hyperbolic it has to be larger in size than ε₂ in both, and no such range is 0.05 eV wide. Within that stretch it comes nearest at 3.12 eV, where ε is −1.5 + 10i across c and 3.7 + 5.4i along c."]}, "run_times": {"this_property": ["r²SCAN single point with independent-particle optics (4 atoms, 648 k-points, 40 empty bands, k·p interpolation between the k-points): 8.4 min on 4 vCPUs (AMD EPYC)."]}}